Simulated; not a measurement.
{"material": "NiIn", "family": "alloyed compounds of solder joints and wire bonds", "design": {"compound": "NiIn", "pad_additive": "none", "pad_percent": 30, "solder_additive": "none", "solder_percent": 20}, "formula": "NiIn", "started_from": "a structure of the plain compound from a list of calculated crystals, which a learned potential may have relaxed", "space_group_of_that_start": "P6/mmm", "method": "r²SCAN, at 0 K, with the cell and atoms relaxed and without spin–orbit coupling", "check_against_measurements": {"summary": "For plain compounds the change of volume passed its check against diffraction, where differences between two missed by 1.6 percentage points (root mean square, 106 crystals), or 2.1 for those of Fe and Co (19). So did an additive's effect on it in alloys without Fe or Co, missing by 0.8 in 10 series. The heat was compared with calorimetry on 52 crystals, and on 11 additions, whose effects it missed by 3.7 kJ for each mole of atoms, against a bar of 2.5, and the energy above rivals is unchecked.", "properties": {"change of volume": {"bar": "missed, with an error in an additive's effect of 1.01 percentage points in alloys with Fe or Co, the only ones that missed, against a bar of 1 and 1.7 for predicting no change", "least_change_taken_as_resolved": "2.2 percentage points"}, "heat of reaction": {"bar": "missed, with an error in a change of 11 kJ for each mole of atoms, against a bar of 8 and 27 for predicting no change", "least_change_taken_as_resolved": "11.1 kJ/mol of atoms"}}}, "warnings": "The compound is in the lowest of the ordered structures that were tried, which isn't always the one that is known, and it may form only when hot or under pressure. Most measured compounds of Cu, Ni, Fe and Co give out more heat than is calculated, so a positive heat needn't mean that one doesn't form. The rivals are the elements and a list of binary compounds, calculated in the same way, with no solid solutions or ternary compounds. Phonons aren't tested.", "volume_change_on_forming_from_the_solid_elements_percent": -7.49, "heat_of_formation_kJ_per_mole_of_atoms": -21.46, "energy_above_its_rivals_kJ_per_mole_of_atoms": -3.54, "rivals_lowest_mixture_by_shares_of_the_atoms": {"Ni": 0.167, "Ni2In3": 0.833}, "largest_move_of_an_atom_on_relaxing_angstrom": 0.0, "largest_strain_of_the_cells_shape_percent": 0.0, "passes_the_test_of_stability": true, "test_of_stability": "On relaxing, no atom moves by over 0.6 Å and the cell's shape strains by at most 12%. The crystal also lies at most 5 kJ for each mole of atoms above its rivals, or, if the compound without additives already lies above its own rivals, at most 5 kJ more than that.", "volume_cubic_angstrom_per_atom": 17.016, "density_g_per_cm3": 8.466, "structure_before_relaxing": {"cell_angstrom": [[5.2704, 0.0, 0.0], [-2.6352, 4.5643, 0.0], [0.0, 0.0, 4.3749]], "symbols": ["In", "In", "In", "Ni", "Ni", "Ni"], "fractional_positions": [[0.66667, 0.33333, 0.5], [0.33333, 0.66667, 0.5], [0.0, 0.0, 0.0], [0.0, 0.5, 0.0], [0.5, 0.5, 0.0], [0.5, 0.0, 0.0]]}, "structure_after_relaxing": {"cell_angstrom": [[5.2173, 0.0, 0.0], [-2.6086, 4.5183, 0.0], [0.0, 0.0, 4.3311]], "symbols": ["In", "In", "In", "Ni", "Ni", "Ni"], "fractional_positions": [[0.66667, 0.33333, 0.5], [0.33333, 0.66667, 0.5], [-0.0, -0.0, -0.0], [-0.0, 0.5, -0.0], [0.5, 0.5, -0.0], [0.5, -0.0, -0.0]]}, "unused_percentage": "Where the design's additive is \"none\", nothing is added, and the percentage beside it has no effect.", "run_times": ["r²SCAN relaxation of the cell, 2 runs (6 atoms): 101 to 193 s each on 4 vCPUs (Intel Xeon).", "r²SCAN bands in the DFT code (6 atoms): 11 s on 16 vCPUs (AMD EPYC)."]}